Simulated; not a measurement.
{"formula": "Ag2SO4", "space_group": "Fddd", "property": "Bader charges", "method": {"name": "r²SCAN, with Bader's analysis of the density", "program": "our DFT code", "known_error": "In our tests on over 100 crystals, our DFT code's and VASP's mean charges of an element differed by 0.01 e in the median, and by about 0.3 e at most, in perchlorates, where our DFT code's match a calculation with all the electrons."}, "notes": ["A Bader charge is not an oxidation state: in a salt it's usually smaller, and in an alloy it also counts how the atoms share the space.", "Our own script averages the atoms' charges, and gives any maximum of the density on a bond between two like atoms of a non-metal or metalloid to those atoms.", "The remaining notes are on the crystal's structure and ground state.", "r²SCAN puts Cu's and Ag's filled d levels too high, so such a compound's gap is typically 0.8 to 1.5 eV too narrow, and can close."], "values": {"mean_charges_e": {"Ag": 0.75, "S": 4.03, "O": -1.38}, "mean_basin_volumes_Å3": {"Ag": 18.6, "S": 3.6, "O": 13.8}}, "structure": {"origin_choice": 2, "cell": {"a": 5.573, "b": 10.964, "c": 12.539}, "sites": [["Ag", "16f", 0.125, 0.4262, 0.125], ["S", "8a", 0.125, 0.125, 0.125], ["O", "32h", 0.0267, 0.2955, 0.4436]], "relaxed_in": "r²SCAN", "starting_structure": "a calculated one from the Materials Project"}, "ground_state": {"method": "r²SCAN", "program": "our DFT code", "energy_above_hull_meV_per_atom": 0, "magnetic_order": "none"}, "notes_on_the_results": {"notes": ["The remaining notes are on the crystal's structure and ground state.", "The crystal's relaxation began in space group P1 with 14 atoms in the primitive cell, and ended within 0.03 Å of the higher symmetry of space group Fddd."]}, "run_times": {"this_property": ["Our DFT code, r²SCAN single point with Bader charges (14 atoms, 245 k-points): 24 s on 16 vCPUs (AMD EPYC)."]}}